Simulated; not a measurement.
{"formula": "SrAu2S2", "space_group": "I4_1/amd", "property": "band gap", "method": {"name": "HSE06, without phonons or spin–orbit coupling, but for the values that name the coupling", "program": "dft", "known_error": "In our tests on 150 semiconductors to which it gave 1 to 4 eV, HSE06 missed the measured gap by 0.3 eV on average, and was up to about 1 eV too narrow in ionic ones."}, "notes": ["The change that spin–orbit coupling makes to the gap is from HSE06 made self-consistent with it.", "In our tests on 16 gaps under 4 eV, HSE06 with the coupling was 0.2 eV narrower than measured on average, and it can be 1 eV narrower in an ionic crystal."], "values": {"band_gap_eV": 2.42, "gap_type": "direct", "valence_top_at": "Γ", "conduction_bottom_at": "Γ", "least_direct_gap_eV": 2.42, "band_gap_with_spin_orbit_eV": 2.15, "least_direct_gap_with_spin_orbit_eV": 2.15}, "structure": {"origin_choice": 2, "cell": {"a": 6.139, "c": 12.59}, "sites": [["Sr", "4a", 0, 0.75, 0.125], ["Au", "8d", 0, 0, 0.5], ["S", "8e", 0, 0.25, 0.1123]], "relaxed_in": "r²SCAN+rVV10", "starting_structure": "a calculated one, made by putting other elements into a structure from the Materials Project or the Crystallography Open Database and relaxing it with the learned potential PET-OMat"}, "ground_state": {"method": "r²SCAN+rVV10", "program": "dft", "energy_above_hull_meV_per_atom": 6, "band_gap_eV": 1.8, "band_gap_with_spin_orbit_eV": 1.61, "magnetic_order": "none"}, "run_times": {"this_property": ["HSE06 single point with band energies, 2 runs (10 atoms): 14 s (16 k-points, bands at 1 k-point) and 27 s (75 k-points, bands at 3 k-points) on 16 vCPUs (AMD EPYC).", "HSE06+SOC single point with band energies (10 atoms, 16 k-points, bands at 1 k-point): 78 s on 16 vCPUs (AMD EPYC).", "Together these used 32 vCPU-minutes."]}}